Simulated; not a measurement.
{"material": "A free film of wurtzite (P6₃mc) AlN with (0001) faces, 2 layers of cations thick, in a 2×2 cell, at its crystal's own lattice, with 1 × (N³⁻ added on the polarisation's positive face and N³⁻ taken off on its negative one) in the cell", "series": ["A free film of a compound in the phase wurtzite (P6₃mc) with (0001) faces, 2 layers of cations thick, in a 2×2 cell, at its crystal's own lattice, with 1 × (N³⁻ added on the polarisation's positive face and N³⁻ taken off on its negative one) in the cell. What changes is the compound.", "A free film of wurtzite (P6₃mc) AlN with (0001) faces, in a 2×2 cell, at its crystal's own lattice, with 1 × (N³⁻ added on the polarisation's positive face and N³⁻ taken off on its negative one) in the cell. What changes is the thickness.", "A free film of wurtzite (P6₃mc) AlN with (0001) faces, 2 layers of cations thick, in a 2×2 cell, at its crystal's own lattice. What changes is what cancels the polarisation's bound charge."], "method": "Plane-wave PAW DFT in VASP 6.6.1, with static nuclei and a 600 eV cutoff, on a neutral periodic film of Al8N8 with 14 Å of vacuum and a dipole correction. It was cut from the crystal's r²SCAN+rVV10 structure (indexed on a cell of 3.102, 3.102 and 4.970 Å at 90.0°, 90.0° and 120.0°), with a face of 6.203 × 6.203 Å at 60.0°. Energies are on a 3×3 k-mesh. There is no vibrational energy, substrate or electrode. The learned potential PET-MAD, with an electrostatic term of ours, relaxed 738 arrangements of a face on 1 cut of the crystal, with the inside held, and then 12 whole films. It also relaxed 2 starts made from the forms that like films take at another thickness or strain, in a smaller cell or in a like compound. With steps from PET-MAD, r²SCAN+rVV10 relaxed 1 structure. No larger cell was searched, and no other phase unless this film or a like one fell into it. Its cations were cut only as they can be in the face's smallest cell. Every atom was free, with no symmetry. The other functionals' values are single points on that structure and on its crystal's. By our own marks, a film keeps its phase if at most a twentieth of its middle layers' bonds break, as few are new, and as vectors they lie within 0.28 Å of the crystal's on average. A bond that moves by over 1.2 Å counts as broken.", "known_errors": ["We have no measured energy for this sort of ending.", "The crystals' ionisation energies in HSE06, one-shot or self-consistent, against 9 from photoemission on oxides and GaN: 7% off on average (our mark is 10%), and 3 are too large in size; the changes between them are 71% off (mark 50%), and 24 of 27 go the right way. This missed our marks.", "A search with twice the effort, from another seed, found a lower form, by over 0.02 J/m², in 3 of 34 films with an ending or moved ions that keep their phase. The largest gain was 0.09 J/m², or 8% of their mean surface energy.", "The records give the forms so found, but a film with no such start may have missed as much.", "In PBEsol, Quantum ESPRESSO's energies for each area differ from VASP's by 1.1% on average, in 82 of our bare films.", "On average over the 39 of our bare AlN films that had both, one-shot HSE06 differs from self-consistent HSE06 by 0.2% in the energy for each area, +0.12 eV (+1.9%) in the ionisation energy and +0.01 eV (+0.3%) in the gap."], "doubts": ["Some of these results are doubtful; see the notes after them."], "thickness_at_the_crystal's_density_nm": 0.5, "r²SCAN+rVV10_phase": "Of the 16 bonds that its middle has as cut, it has broken 0, and it has made 0 new. As vectors they lie 0.39 Å from the crystal's. The coordination there is 3.4. So it has left its phase, as it was cut.", "energies": {"about": "The film's energy over that of its crystal, for the area of its two faces, so it's their mean.", "excess_energy_J_per_m2": {"r²SCAN+rVV10": 3.431, "r²SCAN": 3.249, "PBEsol": 3.065, "LDA": 3.218, "spread_as_percent_of_the_main_value": 11}, "the_compound's_usual_phase": "wurtzite (P6₃mc)", "the_film's_energy_over_that_phase's_crystal_meV_per_cation": {"r²SCAN+rVV10": 1784.4, "r²SCAN": 1689.6, "PBEsol": 1593.8, "LDA": 1673.4}, "energy_of_the_change_from_the_bare_film_eV": {"for": "each pair of charges", "r²SCAN+rVV10": 7.601, "r²SCAN": 7.586, "PBEsol": 6.855, "LDA": 7.228, "methods_agree_on_the_sign": "yes"}}, "r²SCAN+rVV10_stress": {"about": "The film's stress beyond its crystal's, as the mean of its two faces. It's positive where a face would shrink, and x is along the cell's first axis.", "excess_stress_N_per_m": {"xx": -0.06, "yy": -0.13, "xy": 0.0}}, "r²SCAN+rVV10_polarisation": {"the_crystal's_bound_charge_by_formal_charges": "2.84 e on each face of the cell (136 μC/cm²), positive on the top", "opposite_charge_of_the_moved_ions_e": 3}, "levels_eV": {"the_top's_vacuum_over_the_bottom's": {"r²SCAN+rVV10": 0.5, "r²SCAN": 0.5, "PBEsol": 0.41, "LDA": 0.42}, "a_triplet's_energy_over_this_state_in_r²SCAN+rVV10": "about 0.4. "}, "r²SCAN+rVV10_structure": {"about": "Coordinations are Hoppe's effective ones, with their weighted bond lengths. An anion's charge is Bader's, with its hydrogens'. A face's anions are those down to 1.2 Å under its outer layer of cations.", "space_group_within_0.05_A": "Cm", "its_cut_leaves_two_like_faces": false, "the_crystal": {"coordination": 4.0, "bond_A": 1.888, "bader_charge_e": 2.42, "anions": ["8 N on 4 cations at 1.89 Å, -2.42 e"]}, "layers_of_cations_from_the_top": {"coordination": [3.7, 3.2], "bond_A": [1.901, 1.83], "bader_charge_e": [2.38, 2.28]}, "spacings_between_them_A": [2.41], "their_changes_from_the_crystal's_percent": [-3.0], "each_face's_anions_and_any_foreign_ones_inside": {"top": ["1 N on 3 cations at 1.90 Å, -2.12 e", "4 N on 4 cations at 1.91 Å, -2.39 e"], "bottom": ["2 N on 3 cations at 1.80 Å, -2.32 e", "1 N on 4 cations at 1.90 Å, -2.36 e"]}, "cell_A": [[6.203, 0.0, 0.0], [3.102, 5.372, 0.0], [0.0, 0.0, 18.2]], "fractional_positions": {"N": "0.0104 0.9805 0.6164; 0.3407 0.3199 0.5409; 0.8343 0.3326 0.5123; 0.8472 0.8225 0.5049; 0.3313 0.8225 0.5048; 0.6623 0.6768 0.3889; 0.1617 0.2005 0.3836; 0.6394 0.2003 0.3836", "Al": "0.7192 0.1377 0.5569; 0.1444 0.1377 0.5568; 0.1532 0.6947 0.5566; 0.6703 0.6605 0.5058; 0.3505 0.3006 0.4334; 0.8334 0.3347 0.4045; 0.7890 0.8780 0.4043; 0.3344 0.8781 0.4043"}}, "notes_on_the_results": {"doubts": ["The gap of the film is closed in r²SCAN+rVV10, so electrons may have moved between its faces or into empty states. Its k-mesh is then too coarse, so its energies and the vacuum's step are unsure, and no band edge is given.", "This film has left the phase that it was cut from, so its values are those of what it became, and its energy for each area isn't that phase's surface energy. ", "It left that phase in PET-MAD's search, and r²SCAN+rVV10 has no result from a start that had it, so the phase may yet survive in DFT.", "The bare film leaves this phase, so the energy of the change from it includes that, and is only rough. "]}, "run_times": ["a crystal's r²SCAN+rVV10 relaxation in VASP, with steps from PET-MAD, 4 runs (2 to 4 atoms): 84 to 162 s each on 8 vCPUs (AMD EPYC).", "a search of the faces with the learned potential PET-MAD, 5 runs (4 to 16 atoms): 96 to 376 s each on 16 vCPUs (AMD EPYC, Intel Xeon).", "a film's r²SCAN+rVV10 relaxation in VASP, with steps from PET-MAD (16 atoms): 538 s on 16 vCPUs (Intel Xeon).", "relaxations with the learned potential PET-MAD, 3 runs (4 to 16 atoms): 27 to 39 s each on 8 vCPUs (AMD EPYC, Intel Xeon).", "a film's single points in VASP, in r²SCAN+rVV10, r²SCAN, PBEsol and the LDA, with Bader's charges by critic2 (16 atoms): 542 s on 16 vCPUs (AMD EPYC).", "a film's r²SCAN+rVV10 single point in VASP, as a triplet (16 atoms): 263 s on 16 vCPUs (AMD EPYC).", "a crystal's single points in VASP, in r²SCAN+rVV10, r²SCAN, PBEsol and the LDA, with Bader's charges by critic2, 3 runs (4 to 16 atoms): 78 to 229 s each on 8 vCPUs (AMD EPYC).", "a film's r²SCAN+rVV10 relaxation in VASP, with steps from PET-MAD, 4 runs (4 atoms): 139 to 697 s each on 8 vCPUs (AMD EPYC, Intel Xeon).", "a film's single points in VASP, in r²SCAN+rVV10, r²SCAN, PBEsol and the LDA, with Bader's charges by critic2 (4 atoms): 154 s on 8 vCPUs (AMD EPYC).", "a film's one-shot HSE06 single point in VASP, after one in r²SCAN+rVV10 (4 atoms): 56 s on 8 vCPUs (AMD EPYC).", "a film's HSE06 single point in VASP, after one in r²SCAN+rVV10 (4 atoms): 77 s on 8 vCPUs (AMD EPYC).", "a crystal's one-shot HSE06 single point in VASP, after one in r²SCAN+rVV10, 3 runs (4 to 16 atoms): 40 to 93 s each on 8 vCPUs (AMD EPYC).", "a crystal's HSE06 single point in VASP, after one in r²SCAN+rVV10 (4 atoms): 76 s on 16 vCPUs (Intel Xeon).", "a crystal's r²SCAN+rVV10 relaxation in VASP, with steps from PET-MAD (8 atoms): 309 s on 16 vCPUs (AMD EPYC)."]}